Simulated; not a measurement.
{"formula": "Sc2ZrIr", "space_group": "Cmcm", "property": "electric field gradients and quadrupole couplings", "method": {"name": "r²SCAN", "program": "dft", "known_error": "These runs use's own PAW data, which differ from the ground state's."}, "notes": ["The gradients are for atoms at rest. Vzz is the tensor's principal value of largest size. A coupling is the size of eQVzz/h, for the isotope's tabulated quadrupole moment Q (Stone, IAEA, INDC(NDS)-0833, 2021).", "Spin–orbit coupling is left out, which can move the gradients at and beside Ir. In our tests it moved some heavy elements' by next to nothing, and Bi's in Bi₂Se₃ by over half."], "caution": "Some of these results are doubtful; see the notes after them.", "values": {"sites": {"Sc": {"Vzz_1e21_V_per_m2": -2.37, "asymmetry": 0.7, "isotope": "45Sc", "quadrupole_coupling_size_MHz": 12.6, "highest_NQR_line_MHz": 2.56}, "Zr": {"Vzz_1e21_V_per_m2": -8.54, "asymmetry": 0.97, "isotope": "91Zr", "quadrupole_coupling_size_MHz": 36.3, "highest_NQR_line_MHz": 9.66}, "Ir": {"Vzz_1e21_V_per_m2": 31.6, "asymmetry": 0.06, "Vzz_axis": "along a", "isotope": "191Ir", "quadrupole_coupling_size_MHz": 624, "highest_NQR_line_MHz": 312}}}, "structure": {"cell": {"a": 3.487, "b": 11.149, "c": 8.739}, "sites": [["Sc", "8f", 0, 0.1368, 0.0653], ["Zr", "4c", 0, 0.4372, 0.25], ["Ir", "4c", 0, 0.7546, 0.25]], "relaxed_in": "r²SCAN", "starting_structure": "a calculated one from the Alexandria database"}, "ground_state": {"method": "r²SCAN", "program": "dft", "energy_above_hull_meV_per_atom": 88, "magnetic_order": "none"}, "notes_on_the_results": {"notes": ["By Löwdin's projections in the DFT code, Ir's d orbitals hold 8.11 electrons, and dxy + dx²−y² − (dxz + dyz)/2 − dz² is −0.01, with z along the axis of Vzz. These counts move charge from anions to cations, so they compare only between sites with like neighbours, and to about 0.03 electron. A positive imbalance makes Vzz more positive, but uneven p orbitals, which aren't counted, often outweigh it.", "The gradient at Ir is less sure than the known error says.", "At Sc and Zr, a coarser mesh of k-points may change the gradient by up to a quarter, or by 0.04 × 10²¹ V/m² where it is small.", "Where the asymmetry is near 1, Vzz's sign and axis say little."]}, "run_times": {"this_property": ["r²SCAN single point with electric field gradients (8 atoms, 2,304 k-points): 2.3 min on 4 vCPUs (Intel Xeon).", "r²SCAN single point with electric field gradients on a coarser k-mesh as a check (8 atoms, 1,080 k-points): 52 s on 4 vCPUs (Intel Xeon).", "r²SCAN single point (8 atoms, 576 k-points): 28 s on 4 vCPUs (AMD EPYC).", "Together these used 14 vCPU-minutes."]}}